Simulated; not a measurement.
{"formula": "Mg4In5Sn2", "space_group": "P2/m", "property": "electric field gradients and quadrupole couplings", "method": {"name": "r²SCAN", "program": "dft", "known_error": "In our tests on 74 crystals, 83 quadrupole couplings of various elements lay typically 10% from the measured ones, and within 25% four times in five, though small ones can be far off."}, "notes": ["The gradients are for atoms at rest. Vzz is the tensor's principal value of largest size. A coupling is the size of eQVzz/h, for the isotope's tabulated quadrupole moment Q (Stone, IAEA, INDC(NDS)-0833, 2021). A site's number counts its element's sites in the structure's order.", "Spin–orbit coupling is left out, which can move the gradients at and beside In and Sn. In our tests it moved some heavy elements' by next to nothing, and Bi's in Bi₂Se₃ by over half."], "caution": "Some of these results are doubtful; see the notes after them.", "values": {"sites": {"Mg1": {"Vzz_1e21_V_per_m2": 0.35, "asymmetry": 0.79, "isotope": "25Mg", "quadrupole_coupling_size_MHz": 1.67, "highest_NQR_line_MHz": 0.459}, "Mg2": {"Vzz_1e21_V_per_m2": 0.29, "asymmetry": 0.44, "isotope": "25Mg", "quadrupole_coupling_size_MHz": 1.39, "highest_NQR_line_MHz": 0.404}, "In1": {"Vzz_1e21_V_per_m2": -4.93, "asymmetry": 0.27, "Vzz_axis": "at 67° to its shortest bond (to In)", "isotope": "115In", "quadrupole_coupling_size_MHz": 92.1, "highest_NQR_line_MHz": 15.3}, "In2": {"Vzz_1e21_V_per_m2": 6.23, "asymmetry": 0.01, "Vzz_axis": "at 58° to its shortest bond (to Sn)", "isotope": "115In", "quadrupole_coupling_size_MHz": 116, "highest_NQR_line_MHz": 19.4}, "In3": {"Vzz_1e21_V_per_m2": -3.05, "asymmetry": 0.88, "Vzz_axis": "along c", "isotope": "115In", "quadrupole_coupling_size_MHz": 57.0, "highest_NQR_line_MHz": 8.88}, "Sn": {"Vzz_1e21_V_per_m2": 8.31, "asymmetry": 0.38}}}, "structure": {"cell": {"a": 7.908, "b": 3.199, "c": 10.519, "beta": 94.39}, "sites": [["Mg", "2m", 0.2634, 0, 0.8478], ["Mg", "2m", 0.3943, 0, 0.3555], ["In", "1b", 0, 0.5, 0], ["In", "2n", 0.0631, 0.5, 0.2999], ["In", "2n", 0.3806, 0.5, 0.1065], ["Sn", "2n", 0.2777, 0.5, 0.5876]], "relaxed_in": "r²SCAN", "starting_structure": "a calculated one from the Alexandria database"}, "ground_state": {"method": "r²SCAN", "program": "dft", "energy_above_hull_meV_per_atom": 55, "magnetic_order": "none"}, "notes_on_the_results": {"notes": ["At In1, a coarser mesh of k-points changes the gradient by 10%.", "At In2, a coarser mesh of k-points changes the gradient by 6%.", "At In3, a coarser mesh of k-points changes the gradient by 9%.", "By Löwdin's projections, In1's p orbital along the axis of Vzz holds 0.94 electrons, and the two across it 0.69 each on average; In2's p orbital along the axis of Vzz holds 0.60 electrons, and the two across it 0.79 each on average; In3's p orbital along the axis of Vzz holds 0.92 electrons, and the two across it 0.79 each on average. These counts move charge from anions to cations, so they compare only between sites with like neighbours, and to about 0.03 electron. In our tests such counts followed large changes of a gradient, but not always those of about 10%.", "At Mg1, Mg2 and Sn, a coarser mesh of k-points may change the gradient by up to a quarter, or by 0.04 × 10²¹ V/m² where it is small.", "Where the asymmetry is near 1, Vzz's sign and axis say little."]}, "run_times": {"this_property": ["r²SCAN single point with electric field gradients, 2 runs (11 atoms): 11 s (320 k-points) and 23 s (672 k-points) on 16 vCPUs (AMD EPYC).", "r²SCAN single point (11 atoms, 320 k-points): 15 s on 16 vCPUs (AMD EPYC).", "Together these used 13 vCPU-minutes."]}}